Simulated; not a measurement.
{"formula": "Ba8In2P", "space_group": "C2/m", "property": "orbital make-up of the electronic states", "method": {"name": "r²SCAN, with Löwdin's projections of the states", "program": "our DFT code", "known_error": "In our tests on 61 crystals, our DFT code and VASP agreed within 0.05 eV on a centre and 1 point on a share nine times in ten, but another choice of orbitals often changes a share by 10 to 60% of itself, and typically moves a centre by 0.1 eV, or by 0.3 for an early metal's d and 0.7 for a metal's p."}, "notes": ["Our DFT code projects the states on free atoms' orbitals, made orthogonal by Löwdin's method, and our own script averages over energy, so counts and shares are approximate.", "A shell's centre is the mean energy of the middle 80% of its filled states, over all its element's atoms, and its marks are the means around their 10% and 90% points. Its count includes its share of the bonds, so a formally empty shell has one too.", "Energies are from the Fermi level, and states are counted down to −17 eV. A shell may have gaps between its marks, so its centre is a mean and needn't be a level. Weight in a distant band can pull a mark far out, and the centre too.", "Densities of states are of both spins, and are converged to about 5%, except beside narrow peaks and in dips. Those at the Fermi level are averaged over about 0.1 eV, so beside a steep edge they take in its tail.", "The rest of the states lies in shells that aren't named, such as most elements' outer s, or in no orbital, as between the atoms. Most metals' empty p shells aren't projected on, so their neighbours' counts and shares take in part of that weight.", "The empty d shell of Ba is projected on for the shares, and not for the counts.", "The d shell of Ba is wide enough to take in part of the neighbours' states, so its weight at the Fermi level can be too high.", "These states are calculated without spin–orbit coupling, which would split Ba 5p and In 5p."], "caution": "The crystal's structure or ground state is in some doubt; see the notes after the results.", "values": {"filled_shells": {"Ba 5p": {"electrons_per_atom": 6.0, "centre_eV": -14.64, "lower_mark_eV": -14.9, "upper_mark_eV": -14.3}, "In 5s": {"electrons_per_atom": 1.7, "centre_eV": -4.97, "lower_mark_eV": -5.3, "upper_mark_eV": -3.6}, "In 5p": {"electrons_per_atom": 3.3, "centre_eV": -0.82, "lower_mark_eV": -2.9, "upper_mark_eV": -0.3}, "P 3p": {"electrons_per_atom": 5.0, "centre_eV": -2.21, "lower_mark_eV": -2.7, "upper_mark_eV": -1.5}}, "states_at_the_fermi_level_per_eV_per_atom": 0.31, "mean_states_per_eV_per_atom_in_ranges_from_the_fermi_level": {"−1.5 to 0 eV": 0.8, "−0.3 to 0 eV": 0.52, "0 to 0.3 eV": 0.93, "0 to 1.5 eV": 1.38}, "shares_at_the_fermi_level_percent": {"Ba 5d": 58, "In 5p": 23, "P 3p": 1, "In 5s": 1, "the rest": 18}, "states_at_the_fermi_level_per_eV_per_atom_of_its_element": {"Ba 5d": 0.24, "In 5s": 0.012, "In 5p": 0.39, "P 3p": 0.032}}, "structure": {"cell": {"a": 28.531, "b": 4.575, "c": 9.074, "beta": 86.08}, "sites": [["Ba", "4i", 0.1279, 0, 0.4667], ["Ba", "4i", 0.1118, 0, -0.0501], ["Ba", "4i", 0.2609, 0, 0.2246], ["Ba", "4i", 0.4897, 0, 0.7637], ["In", "4i", 0.3354, 0, 0.816], ["P", "2a", 0, 0, 0]], "relaxed_in": "r²SCAN", "starting_structure": "a calculated one from the Alexandria database"}, "ground_state": {"method": "r²SCAN", "program": "our DFT code", "energy_above_hull_meV_per_atom": 53, "magnetic_order": "antiferromagnetic"}, "notes_on_the_results": {"notes": ["Within 1.5 eV of the Fermi level the density of states, per eV and atom and averaged over about 0.1 eV, is highest (1.88) at +0.95 eV. Within 1.5 eV of the Fermi level it is lowest (0.31) at the Fermi level.", "The remaining notes are on the crystal's structure and ground state.", "The crystal's relaxation moved far from the starting structure.", "DFT often gives a metal weak moments that the real one lacks, so this one's may not be real.", "In its magnetic order, a distortion shifts atoms by up to 0.05 Å, which is averaged out in the structure that is given."]}, "run_times": {"this_property": ["Our DFT code, r²SCAN single point with density of states, 2 runs (22 atoms, 48 k-points, 320-point k-mesh for the density of states, spin-polarised): 20 to 32 min each on 16 vCPUs (Intel Xeon).", "Of these, the runs added for the analysis of the shells (methods run: r²SCAN) used 5.4 vCPU-hours.", "Of these, the runs added for the analysis of the Fermi level (methods run: r²SCAN) used 8.5 vCPU-hours.", "A calculation may also rest on runs that weren't added for it."]}}